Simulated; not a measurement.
{"formula": "Ta2FePt6", "space_group": "C2/m", "property": "electric field gradients and quadrupole couplings", "method": {"name": "r²SCAN", "program": "dft", "known_error": "These runs use the DFT code's usual PAW data, as the ground state did."}, "notes": ["The gradients are for atoms at rest. Vzz is the tensor's principal value of largest size. A coupling is the size of eQVzz/h, for the isotope's tabulated quadrupole moment Q (Stone, IAEA, INDC(NDS)-0833, 2021). A site's number counts its element's sites in the structure's order.", "Spin–orbit coupling is left out, which can move the gradients at and beside Ta and Pt. In our tests it moved some heavy elements' by next to nothing, and Bi's in Bi₂Se₃ by over half.", "The gradients are those of the magnetic state, whose order, uneven filling of the orbitals or slight distortion can give a site a gradient or an asymmetry that the structure's symmetry forbids. Where it makes a site's atoms differ, the largest is given. An NQR line leaves out the hyperfine field of that order, which would split it.", "The remaining notes are on the crystal's structure and ground state.", "r²SCAN puts the magnetic metals Cr, Fe and Co too low in energy beside many of their compounds, so one that has been made can seem unstable, most of all where that element is among its competing phases.", "r²SCAN can give a metal moments that are too large, or that the real one lacks, and can choose the wrong order."], "caution": "Some of these results are doubtful; see the notes after them.", "structure": {"cell": {"a": 11.969, "b": 3.847, "c": 6.359, "beta": 109.05}, "sites": [["Ta", "4i", 0.4397, 0, 0.6756], ["Fe", "2a", 0, 0, 0], ["Pt", "4i", 0.1012, 0, 0.6702], ["Pt", "4i", 0.2194, 0, 0.3336], ["Pt", "4i", 0.3412, 0, 0.9953]], "relaxed_in": "r²SCAN", "starting_structure": "a calculated one from the Alexandria database"}, "values": {"sites": {"Ta": {"Vzz_1e21_V_per_m2": -5.75, "asymmetry": 0.61, "isotope": "181Ta", "quadrupole_coupling_size_MHz": 441, "highest_NQR_line_MHz": 90.9}, "Fe": {"Vzz_1e21_V_per_m2": -3.59, "asymmetry": 0.76}, "Pt1": {"Vzz_1e21_V_per_m2": -10.9, "asymmetry": 0.34, "Vzz_axis": "towards a neighbouring Pt"}, "Pt2": {"Vzz_1e21_V_per_m2": 8.43, "asymmetry": 0.35, "Vzz_axis": "at 46° to its shortest bond (to Ta)"}, "Pt3": {"Vzz_1e21_V_per_m2": 8.5, "asymmetry": 0.58, "Vzz_axis": "at 38° to its shortest bond (to Ta)"}}}, "ground_state": {"method": "r²SCAN", "program": "dft", "energy_above_hull_meV_per_atom": 97, "magnetic_order": "antiferromagnetic"}, "notes_on_the_results": {"notes": ["By Löwdin's projections in the DFT code, Pt1's d orbitals hold 8.93 electrons, and dxy + dx²−y² − (dxz + dyz)/2 − dz² is −0.02, with z along the axis of Vzz; Pt2's d orbitals hold 8.95 electrons, and dxy + dx²−y² − (dxz + dyz)/2 − dz² is 0.00, with z along the axis of Vzz; Pt3's d orbitals hold 8.92 electrons, and dxy + dx²−y² − (dxz + dyz)/2 − dz² is +0.04, with z along the axis of Vzz. These counts move charge from anions to cations, so they compare only between sites with like neighbours, and to about 0.03 electron. A positive imbalance makes Vzz more positive, but uneven p orbitals, which aren't counted, often outweigh it.", "The gradient at Pt1, Pt2 and Pt3 is what is left of large parts that cancel.", "At Ta and Fe, a coarser mesh of k-points may change the gradient by up to a quarter, or by 0.04 × 10²¹ V/m² where it is small.", "We haven't compared a gradient at Pt1, Pt2 and Pt3 with measurement, so the known error doesn't cover it."]}, "run_times": {"this_property": ["r²SCAN single point with electric field gradients (18 atoms, 735 k-points, spin-polarised): 3.3 min on 16 vCPUs (Intel Xeon).", "r²SCAN single point with electric field gradients on a coarser k-mesh as a check (18 atoms, 400 k-points, spin-polarised): 93 s on 16 vCPUs (Intel Xeon).", "r²SCAN single point (18 atoms, 400 k-points, spin-polarised): 3.8 min on 16 vCPUs (Intel Xeon).", "Together these used 2.3 vCPU-hours."]}}